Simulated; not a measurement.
{"formula": "MgZnAl4", "space_group": "Cmc2_1", "property": "orbital make-up of the electronic states", "method": {"name": "r²SCAN, with Löwdin's projections of the states", "program": "our DFT code", "known_error": "In our tests on 61 crystals, our DFT code and VASP agreed within 0.05 eV on a centre and 1 point on a share nine times in ten, but another choice of orbitals often changes a share by 10 to 60% of itself, and typically moves a centre by 0.1 eV, or by 0.3 for an early metal's d and 0.7 for a metal's p."}, "notes": ["Our DFT code projects the states on free atoms' orbitals, made orthogonal by Löwdin's method, and our own script averages over energy, so counts and shares are approximate.", "A shell's centre is the mean energy of the middle 80% of its filled states, over all its element's atoms, and its marks are the means around their 10% and 90% points. Its count includes its share of the bonds, so a formally empty shell has one too.", "In our tests against measurement (in arXiv:1505.05245 and arXiv:2007.11150), r²SCAN put the d states of Zn and Cd 1.6 to 3.2 eV too high.", "Energies are from the Fermi level, and states are counted down to −17 eV. A shell may have gaps between its marks, so its centre is a mean and needn't be a level. Weight in a distant band can pull a mark far out, and the centre too.", "Densities of states are of both spins, and are converged to about 5%, except beside narrow peaks and in dips. Those at the Fermi level are averaged over about 0.1 eV, so beside a steep edge they take in its tail."], "caution": "Some of these results are doubtful; see the notes after them.", "structure": {"cell": {"a": 4.034, "b": 12.305, "c": 8.044}, "sites": [["Mg", "4a", 0, 0.1679, 0], ["Zn", "4a", 0, 0.334, 0.2517], ["Al", "4a", 0, -0.0004, 0.7527], ["Al", "4a", 0, 0.1638, 0.5062], ["Al", "4a", 0, 0.3352, 0.7541], ["Al", "4a", 0, 0.4963, 0.0043]], "relaxed_in": "r²SCAN", "starting_structure": "a calculated one from the Alexandria database"}, "values": {"filled_shells": {"Zn 3d": {"electrons_per_atom": 9.9, "centre_eV": -7.77, "lower_mark_eV": -7.9, "upper_mark_eV": -7.5}, "Al 3p": {"electrons_per_atom": 2.4, "centre_eV": -4.1, "lower_mark_eV": -8.4, "upper_mark_eV": -0.8}}, "states_at_the_fermi_level_per_eV_per_atom": 0.35, "mean_states_per_eV_per_atom_in_ranges_from_the_fermi_level": {"−1.5 to 0 eV": 0.34, "−0.3 to 0 eV": 0.38, "0 to 0.3 eV": 0.35, "0 to 1.5 eV": 0.37}, "shares_at_the_fermi_level_percent": {"Al 3p": 57, "Zn 3d": 1, "the rest": 42}, "states_at_the_fermi_level_per_eV_per_atom_of_its_element": {"Zn 3d": 0.014, "Al 3p": 0.3}}, "ground_state": {"method": "r²SCAN", "program": "our DFT code", "energy_above_hull_meV_per_atom": 76, "magnetic_order": "none"}, "notes_on_the_results": {"notes": ["Within 1.5 eV of the Fermi level the density of states, per eV and atom and averaged over about 0.1 eV, is highest (0.40) at +1.20 eV. Within 1.5 eV of the Fermi level it is lowest (0.31) at −1.10 eV.", "The rest of the states lies in shells that aren't named, such as most elements' outer s, or in no orbital, as between the atoms. At the Fermi level it is so large that the named shells are a poor description. Most metals' empty p shells aren't projected on, so their neighbours' counts and shares take in part of that weight."]}, "run_times": {"this_property": ["Our DFT code, r²SCAN single point with density of states (12 atoms, 405 k-points, 2,312-point k-mesh for the density of states): 38 s on 16 vCPUs (AMD EPYC)."]}}